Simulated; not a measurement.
{"material": "amorphous SiO₂/largely crystalline HfO₂ with an oxide layer of 75% Ta and 25% Pm", "family": "dipole layers between amorphous silica and largely crystalline hafnia", "design": {"dopant": "Pm", "codopant": "Ta", "share": 75}, "added_cations_1e14_per_cm2": {"Pm": 1.81, "Ta": 5.44}, "method": "Learned potentials made this structure. NEP89 quenched the two films, and PET-MAD relaxed them, and then, with every mass set to 25 u, melted the middle of the stack at 5000 K, held it at 3200 K for 4.5 ps, cooled it to 1400 K in 9 ps and then to 100 K, and relaxed it. r²SCAN in our DFT code at 500 eV (PAW, Γ point, dipole correction) then relaxed it for up to 12 steps, towards 0.12 eV/Å. Atoms tagged 0 stayed where the potentials put them, and those tagged 2 moved as one body. The undoped stacks' and crystalline oxides' values were calculated beforehand in our DFT code, with the same PAW files. A threshold shift is the vacuum step of a blank, which is the same stack with a layer of HfO₂, less this stack's. The learned potential is poor for open 4f shells, so it melted La in place of Pm, and only the DFT relaxation tells the two apart. There Pm is trivalent, with its 4f electrons held in the core, so their levels are left out of the gap.", "check_against_measurements": "This method missed its check: for six elements, differences between mean shifts were 0.32 V off, where 0.25 was allowed and predicting no change gives 0.44. That supports a large change's direction, and not its size. The other quantities are unchecked. No measured shift was compared for Pm.", "limits": "There is no silicon channel, gate metal or fixed charge, and the layer was put at the interface by hand. The potentials have no explicit long-range electrostatics. PET-MAD's energies favour large dipoles more than r²SCAN's do, so it probably exaggerates differences between layers. The slab's free faces can set its gap. The melt's height is fixed by an assumed volume for each oxide, which the added thickness mostly repeats.", "note": "This is one small glass. Its step scatters from glass to glass by 0.6 to 1.2 V, depending on the layer, so only the mean of many is a prediction. A state's shares are as our DFT code divides it among the atoms, and another division would give other shares.", "caution": "Some of these results are doubtful; see the notes after them.", "zero_of_the_shifts": "The blank only adds HfO₂ to HfO₂, which should shift nothing, yet its vacuum step lies 0.26 ± 0.05 V from that of the stack with no layer, for an unknown cause. So the zero of these shifts is unsure by about that much, and those from the blank were mostly more negative than the measured ones. This layer's mean shift is negative from the blank and positive from the stack with no layer, so the calculation doesn't show which way it moves a threshold.", "threshold_shift_of_all_cells_V": {"mean": -0.23, "standard_error": 0.068, "cells": 128, "mean_from_the_stack_with_no_layer": 0.035}, "r2SCAN": {"vacuum_step_hafnia_less_silica_eV": -0.517, "slab_gap_eV": 3.905, "highest_filled_state_shares": {"O": 0.94, "Si": 0.0, "Hf": 0.06, "Ta": 0.0, "Pm": 0.0}, "lowest_empty_state_shares": {"O": 0.35, "Si": 0.02, "Hf": 0.05, "Ta": 0.57, "Pm": 0.0}, "threshold_shift_V": -1.008, "largest_force_left_eV_per_angstrom": 0.088, "dopants": {"Pm": {"effective_coordination_number": 6.02, "oxygen_bond_angstrom": 2.382, "share_of_its_oxygens_on_Si": 0.18, "share_of_its_oxygens_on_Hf": 0.36}, "Ta": {"effective_coordination_number": 4.25, "oxygen_bond_angstrom": 1.883, "share_of_its_oxygens_on_Si": 0.3, "share_of_its_oxygens_on_Hf": 0.39}}, "Si_O_Si_bridges": 44, "oxygens_on_one_Si": 8, "O_O_bonds": 0}, "structure_from_the_learned_potentials": {"cell_angstrom": [10.5, 10.5, 30.0], "elements": "O Si Si O O O Si O O O O Si O Si Si O Si Si O O O Si Si O O O O O O O O O Si O O O Si Si O O O Si O O O O Si O Si O Si O O O O Si O O Si Si O O Si Si O O Si O Si O O O Hf O O Hf O O Hf O O O Hf Hf Hf O O Hf O O Hf O O Hf O O O Hf O O O O O O Hf Hf O O O O O O O O O O O Hf Hf O O O O O O Hf Hf O O Hf O O Hf Hf Hf O O O O Hf O Hf Hf Hf Ta Ta O O O O Ta O O O O O O O O Ta Ta O Ta O O O Pm O Pm O", "tags": "11011110011110101111101110110111100101000000001100000110011111001001000012212211222112212211122211111112211121121222122111212212221122222111122111111111111111111111111111", "positions_angstrom": [[1.205, 2.496, 9.987], [1.712, 8.086, 9.539], [0.545, 3.571, 8.98], [10.392, 3.016, 12.326], [10.493, 4.716, 10.112], [7.764, 3.391, 12.546], [4.963, 1.262, 11.787], [4.433, 6.752, 5.393], [5.133, 9.379, 5.889], [9.429, 9.275, 10.775], [4.836, 5.484, 9.601], [9.98, 6.199, 10.56], [5.624, 0.162, 15.807], [8.955, 9.348, 7.03], [5.96, 9.118, 12.034], [5.259, 4.156, 5.449], [9.59, 9.113, 14.981], [9.02, 8.406, 12.085], [9.635, 9.176, 13.36], [5.262, 1.341, 10.216], [5.664, 5.153, 12.702], [8.358, 6.497, 8.283], [2.226, 10.193, 11.895], [5.221, 2.781, 12.26], [3.465, 0.714, 11.884], [4.256, 7.725, 7.83], [8.556, 6.43, 9.857], [9.406, 4.9, 13.94], [6.817, 6.023, 8.207], [5.97, 0.195, 12.518], [9.644, 6.873, 12.03], [7.393, 8.403, 12.178], [5.839, 10.497, 9.565], [9.848, 2.943, 8.006], [9.446, 10.3, 8.244], [2.32, 9.288, 13.221], [4.066, 5.213, 5.827], [0.261, 1.899, 11.212], [5.896, 3.523, 7.859], [5.955, 1.586, 5.934], [10.474, 4.151, 5.716], [6.244, 3.152, 6.313], [1.408, 8.662, 8.067], [2.59, 8.597, 5.826], [10.284, 9.016, 6.104], [8.441, 7.936, 7.603], [6.385, 3.979, 11.906], [9.446, 1.374, 10.445], [6.064, 0.06, 6.547], [7.864, 3.404, 6.127], [1.165, 8.214, 6.533], [2.559, 4.74, 5.379], [1.379, 4.453, 7.883], [7.412, 10.495, 9.713], [0.948, 0.664, 11.95], [1.242, 4.994, 6.331], [0.971, 6.608, 6.362], [2.708, 6.815, 9.587], [9.163, 3.427, 13.319], [8.99, 10.476, 9.786], [5.397, 9.192, 10.481], [6.753, 4.094, 10.304], [9.262, 3.897, 6.791], [3.867, 6.323, 8.62], [2.149, 9.255, 10.563], [5.434, 0.229, 8.047], [4.122, 8.143, 6.232], [0.378, 7.322, 9.903], [6.134, 4.733, 8.921], [9.126, 5.378, 7.433], [7.634, 10.082, 6.39], [3.843, 5.244, 7.426], [4.004, 2.433, 19.238], [5.579, 7.592, 22.804], [5.578, 10.315, 22.61], [0.347, 1.757, 18.984], [9.078, 7.591, 22.802], [7.33, 5.106, 24.565], [0.211, 7.281, 19.339], [7.237, 3.732, 20.745], [9.081, 10.315, 22.611], [0.328, 2.665, 24.615], [9.078, 3.813, 24.192], [8.943, 4.834, 20.572], [7.401, 2.221, 19.334], [3.827, 5.106, 24.565], [9.076, 2.341, 22.802], [1.709, 4.365, 17.334], [3.828, 7.914, 24.617], [7.328, 2.664, 24.621], [9.021, 10.014, 20.472], [0.332, 5.938, 20.971], [1.806, 3.075, 19.385], [9.08, 9.062, 24.194], [0.329, 7.914, 24.617], [0.329, 10.356, 24.568], [0.286, 0.585, 17.104], [2.389, 4.919, 20.426], [9.017, 6.083, 18.983], [3.519, 4.514, 18.492], [7.336, 6.264, 20.957], [7.099, 8.974, 20.363], [5.41, 3.304, 15.32], [0.327, 5.106, 24.565], [2.079, 3.812, 24.192], [7.45, 7.438, 19.103], [5.823, 6.274, 18.853], [0.574, 9.013, 15.632], [7.328, 10.355, 24.568], [3.713, 0.988, 20.864], [1.446, 5.755, 18.776], [9.08, 5.066, 22.608], [3.837, 6.172, 20.946], [2.079, 10.314, 22.611], [5.579, 5.066, 22.609], [5.579, 2.341, 22.805], [3.517, 2.04, 17.226], [5.579, 3.812, 24.192], [7.328, 6.477, 23.092], [1.552, 8.288, 18.146], [5.637, 1.112, 19.134], [9.456, 3.184, 19.62], [2.079, 2.34, 22.803], [0.119, 2.947, 17.109], [3.828, 2.665, 24.618], [3.828, 1.226, 23.093], [5.56, 4.988, 20.437], [7.329, 7.914, 24.619], [2.078, 5.066, 22.609], [2.079, 9.062, 24.193], [8.969, 0.775, 18.925], [7.698, 5.268, 16.411], [0.328, 6.476, 23.091], [5.579, 9.062, 24.194], [0.327, 1.226, 23.092], [2.078, 7.592, 22.801], [3.828, 10.356, 24.569], [4.007, 3.642, 20.855], [4.692, 9.314, 18.434], [2.149, 9.907, 20.612], [9.192, 8.589, 18.965], [7.328, 1.226, 23.094], [3.828, 6.477, 23.091], [5.344, 10.061, 20.443], [1.663, 9.737, 17.059], [3.504, 8.175, 14.243], [5.776, 3.542, 18.791], [7.8, 2.245, 17.198], [3.324, 1.922, 14.328], [4.704, 7.534, 15.753], [9.168, 5.851, 15.562], [2.805, 6.596, 13.859], [7.444, 0.948, 20.984], [2.029, 0.316, 18.767], [8.857, 7.689, 15.283], [3.775, 8.898, 20.791], [0.234, 5.621, 16.476], [4.914, 8.357, 13.012], [3.19, 9.537, 15.909], [4.499, 1.749, 15.678], [9.268, 1.662, 16.306], [0.315, 0.873, 20.871], [5.368, 9.044, 16.788], [0.462, 8.755, 20.724], [8.824, 10.404, 15.581], [9.205, 2.431, 14.595], [3.71, 4.312, 13.679], [6.959, 8.306, 17.297], [5.251, 5.107, 16.936], [2.981, 4.639, 15.86]]}, "structure_after_r2SCAN": {"cell_angstrom": [10.5, 10.5, 30.0], "elements": "O Si Si O O O Si O O O O Si O Si Si O Si Si O O O Si Si O O O O O O O O O Si O O O Si Si O O O Si O O O O Si O Si O Si O O O O Si O O Si Si O O Si Si O O Si O Si O O O Hf O O Hf O O Hf O O O Hf Hf Hf O O Hf O O Hf O O Hf O O O Hf O O O O O O Hf Hf O O O O O O O O O O O Hf Hf O O O O O O Hf Hf O O Hf O O Hf Hf Hf O O O O Hf O Hf Hf Hf Ta Ta O O O O Ta O O O O O O O O Ta Ta O Ta O O O Pm O Pm O", "tags": "11011110011110101111101110110111100101000000001100000110011111001001000012212211222112212211122211111112211121121222122111212212221122222111122111111111111111111111111111", "positions_angstrom": [[1.204, 2.469, 9.964], [1.695, 8.056, 9.528], [0.545, 3.571, 8.98], [10.408, 2.956, 12.3], [10.493, 4.686, 10.119], [7.787, 3.251, 12.505], [4.973, 1.232, 11.785], [4.433, 6.752, 5.393], [5.133, 9.379, 5.889], [9.483, 9.232, 10.758], [4.839, 5.485, 9.594], [9.976, 6.17, 10.544], [5.728, 0.033, 15.764], [8.955, 9.348, 7.03], [5.991, 9.092, 12.023], [5.259, 4.156, 5.449], [9.695, 8.963, 14.964], [9.063, 8.372, 12.072], [9.709, 9.107, 13.346], [5.336, 1.328, 10.225], [5.768, 5.1, 12.728], [8.358, 6.497, 8.283], [2.253, 10.129, 11.895], [5.222, 2.762, 12.235], [3.486, 0.654, 11.804], [4.256, 7.725, 7.83], [8.544, 6.402, 9.858], [9.39, 4.775, 13.937], [6.817, 6.023, 8.207], [5.975, 0.165, 12.524], [9.68, 6.836, 12.013], [7.439, 8.407, 12.149], [5.854, 10.47, 9.563], [9.848, 2.943, 8.006], [9.446, 10.3, 8.244], [2.4, 9.188, 13.188], [4.066, 5.213, 5.827], [0.285, 1.842, 11.195], [5.896, 3.523, 7.859], [5.955, 1.586, 5.934], [10.474, 4.151, 5.716], [6.244, 3.152, 6.313], [1.408, 8.662, 8.067], [2.59, 8.597, 5.826], [10.284, 9.016, 6.104], [8.441, 7.936, 7.603], [6.432, 3.922, 11.897], [9.453, 1.324, 10.449], [6.064, 0.06, 6.547], [7.864, 3.404, 6.127], [1.165, 8.214, 6.533], [2.559, 4.74, 5.379], [1.379, 4.453, 7.883], [7.427, 10.4, 9.702], [0.981, 0.617, 11.946], [1.242, 4.994, 6.331], [0.971, 6.608, 6.362], [2.703, 6.794, 9.584], [9.175, 3.304, 13.305], [9.002, 10.43, 9.79], [5.395, 9.172, 10.478], [6.764, 4.082, 10.292], [9.262, 3.897, 6.791], [3.867, 6.323, 8.62], [2.128, 9.212, 10.553], [5.434, 0.229, 8.047], [4.122, 8.143, 6.232], [0.358, 7.266, 9.82], [6.134, 4.733, 8.921], [9.126, 5.378, 7.433], [7.634, 10.082, 6.39], [3.843, 5.244, 7.426], [4.11, 2.223, 19.157], [5.695, 7.346, 22.731], [5.694, 10.069, 22.537], [0.465, 1.564, 18.922], [9.195, 7.346, 22.729], [7.447, 4.86, 24.492], [0.319, 7.082, 19.266], [7.352, 3.52, 20.652], [9.197, 10.069, 22.538], [0.444, 2.419, 24.542], [9.195, 3.567, 24.119], [9.06, 4.631, 20.498], [7.509, 2.023, 19.257], [3.944, 4.86, 24.492], [9.193, 2.095, 22.729], [1.822, 4.207, 17.274], [3.944, 7.668, 24.544], [7.444, 2.418, 24.547], [9.127, 9.814, 20.389], [0.441, 5.716, 20.895], [1.917, 2.886, 19.323], [9.196, 8.816, 24.121], [0.445, 7.668, 24.544], [0.446, 10.111, 24.494], [0.428, 0.428, 17.026], [2.497, 4.708, 20.37], [9.131, 5.884, 18.908], [3.622, 4.323, 18.435], [7.456, 6.05, 20.875], [7.198, 8.763, 20.272], [5.513, 3.232, 15.321], [0.444, 4.861, 24.492], [2.195, 3.566, 24.118], [7.555, 7.232, 19.016], [5.908, 6.093, 18.801], [0.698, 8.851, 15.559], [7.445, 10.109, 24.494], [3.822, 0.761, 20.789], [1.576, 5.574, 18.719], [9.196, 4.82, 22.534], [3.952, 5.943, 20.876], [2.196, 10.069, 22.537], [5.695, 4.82, 22.536], [5.695, 2.095, 22.732], [3.588, 1.894, 17.124], [5.695, 3.567, 24.119], [7.444, 6.231, 23.018], [1.636, 8.104, 18.058], [5.75, 0.919, 19.07], [9.588, 2.981, 19.567], [2.195, 2.094, 22.729], [0.218, 2.779, 17.042], [3.945, 2.419, 24.545], [3.944, 0.98, 23.02], [5.673, 4.775, 20.361], [7.445, 7.668, 24.546], [2.194, 4.82, 22.536], [2.195, 8.816, 24.12], [9.094, 0.578, 18.836], [7.704, 5.19, 16.44], [0.444, 6.23, 23.018], [5.696, 8.816, 24.121], [0.443, 0.98, 23.019], [2.194, 7.346, 22.728], [3.945, 10.11, 24.495], [4.125, 3.418, 20.767], [4.773, 9.149, 18.349], [2.267, 9.686, 20.54], [9.297, 8.391, 18.895], [7.444, 0.98, 23.02], [3.944, 6.231, 23.018], [5.451, 9.848, 20.37], [1.786, 9.572, 17.001], [3.573, 8.014, 14.19], [5.871, 3.355, 18.687], [7.896, 2.078, 17.143], [3.495, 1.868, 14.234], [4.775, 7.352, 15.688], [9.2, 5.701, 15.58], [2.936, 6.419, 13.734], [7.568, 0.726, 20.9], [2.164, 0.132, 18.701], [8.965, 7.536, 15.24], [3.892, 8.674, 20.709], [0.291, 5.438, 16.446], [4.989, 8.275, 12.99], [3.31, 9.39, 15.838], [4.631, 1.636, 15.615], [9.369, 1.5, 16.261], [0.429, 0.65, 20.79], [5.462, 8.885, 16.71], [0.582, 8.529, 20.654], [8.917, 10.235, 15.581], [9.251, 2.268, 14.544], [3.904, 4.23, 13.738], [7.047, 8.138, 17.224], [5.309, 4.948, 16.949], [3.12, 4.577, 15.846]]}, "notes_on_the_results": {"known_limit": "Where our DFT code holds a lanthanide's 4f shell in the core, it uses pslibrary's PAW files with an added f projector. That projector was set by agreement with VASP, so a repeat in VASP isn't wholly independent. "}, "run_times": ["melt and quench of 2 cells with the learned potential PET-MAD, 64 runs (170 atoms): 2,063 to 6,745 s each on 4 vCPUs (AMD EPYC, Intel Xeon).", "r²SCAN relaxation in our DFT code, 128 runs (170 atoms): 132 to 729 s each on 16 vCPUs (AMD EPYC, Intel Xeon).", "HSE06 single point in our DFT code, 4 runs (170 atoms): 686 to 1,830 s each on 16 vCPUs (AMD EPYC, Intel Xeon)."]}